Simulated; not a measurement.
{"material": "amorphous Hf₀.₆Si₀.₄O₁.₂₂N₀.₅₂ on monolayer WSe₂", "family": "amorphous insulators on monolayer channels", "design": {"channel": "WSe2", "host": "Hf", "guest": "Si", "share": 0.4, "nitrogen": 0.3}, "what": "one periodic stack of amorphous Hf₀.₆Si₀.₄O₁.₂₂N₀.₅₂ and monolayer WSe₂, with two interfaces", "formula": "Hf29W12H8N26O61Se24Si19", "method": "A stack is periodic, with one perfect trigonal prismatic sheet of 12 formula units between the two faces of a film of the insulator. The film was melted and quenched alone by the learned potential PET-MAD, with every mass set to 25 u, and four hydrogens on each face, which extra anions balance (two H₂O in an oxide). Restraints kept it within 21 Å, the anions apart, and each hydrogen on an anion near its face. That potential, with D3's dispersion, laid the sheet on the film and set the stack's height. Then r²SCAN+rVV10 relaxed its atoms for up to about eight steps at Γ, and r²SCAN at one other k-point lined up the sheet and the film's middle by the potentials at their atoms. The insulator's edges are medians over 6 cells of the glass alone, which PET-MAD quenched and r²SCAN relaxed. They are from PBE0 with 1/ε∞ of exact exchange, in one snapshot of PET-MAD's zero-point and 300 K vibrations. The sheet is cut from the 2H crystal, as r²SCAN+rVV10 relaxes that. Its edges are the free sheet's in HSE06, each moved as spin–orbit coupling moves r²SCAN's. The code is our DFT code, but for the crystal, the spin–orbit shifts and the glass's ε∞, which are VASP's.", "check_against_measurements": {"summary": "This method failed its check, against 20 barriers for holes by photoemission on MoS₂ and WS₂ of one or more layers. A change of insulator was 1.31 eV off (root mean square), where 0.5 was allowed and predicting no change gives 1.28. The values were 1.0 eV off, and the worst, one each of TiO₂ and ZnO, 2.5 eV. Three changes of channel on silica were 0.95 eV off, against 0.57. Six conduction edges by internal photoemission were from 0.4 eV too low to 1.4 eV too high. These figures are from before hydrogen was tethered to the anions in the melt. The channel's gap, which the barrier for electrons subtracts, is unchecked, as are the density, the permittivity and the bonds.", "properties": {}}, "caveats": ["The barriers rest on the dipoles of the film's faces, which the potential and the assumed amount of hydrogen set, and the standard errors leave that out. The potential feels no long-range field, and nothing keeps a film unpolarised. So a stack's barriers are for the film's middle, between faces whose own can differ by 2 eV. An insulator that is grown on a sheet may meet it quite differently, and its screening of the sheet's gap isn't included.", "A stack has a gap if r²SCAN gives it over 0.3 eV at its one k-point. The others are averaged in, and the mean is unsound if they are the majority.", "By our own rule, a cell is partly crystallised if its cations' strongest Bragg peak is over half a perfect crystal's. Glassy ones have 0.15 to 0.4 of it, and some lie between.", "The hybrid's gaps of these glasses can miss those of real films by about 2 eV either way. Silica's is 9.9 eV against a measured 8.9 (Afanas'ev and Stesmans, 2000).", "The quick quench leaves defects in some films, such as molecules of water, or silicon with under four anions."], "this_stack": {"electron_barrier_ev": 1.156, "hole_barrier_ev": 2.231, "r2scan_gap_at_one_k_point_ev": 2.307}, "mean_of_all_stacks": {"electron_barrier_ev": 1.407, "hole_barrier_ev": 1.985, "percent_with_a_gap": 100.0}, "partly_crystallised": false, "strongest_bragg_peak_of_the_cations": 0.289, "closest_pair_across_without_hydrogen": {"atoms": "Se–O", "angstrom": 2.97}, "hydrogens_on_no_anion": 0, "quench_ps": 13.8, "structure_from_learned_potential": {"lattice_angstrom": [[11.424, 0.0, 0.0], [-5.712, 9.894, 0.0], [0.0, 0.0, 25.91]], "sites_fractional": [["W", 0.1443, 0.6664, 0.07], ["Se", 0.8111, 0.3314, 0.0054], ["Se", 0.8108, 0.3315, 0.1338], ["W", 0.3112, 0.9978, 0.0693], ["Se", 0.9779, 0.6644, 0.0049], ["Se", 0.9768, 0.6654, 0.1338], ["W", 0.1436, 0.1626, 0.0687], ["Se", 0.8095, 0.8307, 0.0052], ["Se", 0.811, 0.8313, 0.1334], ["W", 0.3116, 0.4987, 0.0694], ["Se", 0.9774, 0.1648, 0.005], ["Se", 0.9781, 0.1641, 0.1332], ["W", 0.4772, 0.8313, 0.0698], ["Se", 0.1438, 0.4997, 0.0066], ["Se", 0.1441, 0.4982, 0.1336], ["W", 0.4804, 0.3312, 0.0693], ["Se", 0.1444, 0.997, 0.0045], ["Se", 0.1438, 0.9975, 0.1332], ["W", 0.644, 0.664, 0.0694], ["Se", 0.3125, 0.3308, 0.0059], ["Se", 0.3112, 0.3288, 0.1319], ["W", 0.8104, 0.9977, 0.0693], ["Se", 0.4774, 0.6648, 0.0052], ["Se", 0.4778, 0.6644, 0.1339], ["W", 0.6438, 0.1646, 0.0697], ["Se", 0.3111, 0.831, 0.0053], ["Se", 0.3114, 0.8324, 0.1342], ["W", 0.8108, 0.4983, 0.0694], ["Se", 0.4782, 0.1642, 0.0049], ["Se", 0.4776, 0.1642, 0.134], ["W", 0.9774, 0.8309, 0.0689], ["Se", 0.6451, 0.4986, 0.0048], ["Se", 0.6448, 0.4983, 0.1339], ["W", 0.9772, 0.3313, 0.0696], ["Se", 0.6433, 0.9979, 0.0057], ["Se", 0.6446, 0.9982, 0.1338], ["O", 0.0848, 0.7017, 0.4167], ["N", 0.7454, 0.6787, 0.7983], ["O", 0.513, 0.5742, 0.5805], ["Si", 0.1417, 0.5248, 0.5254], ["Si", 0.893, 0.3732, 0.5965], ["O", 0.2904, 0.0241, 0.8493], ["Si", 0.2739, 0.7466, 0.7442], ["Hf", 0.085, 0.1045, 0.648], ["O", 0.7526, 0.6431, 0.5443], ["N", 0.7551, 0.2886, 0.8203], ["Hf", 0.1732, 0.7918, 0.4795], ["O", 0.1265, 0.6527, 0.5367], ["O", 0.7334, 0.9891, 0.8922], ["O", 0.3049, 0.8761, 0.778], ["Hf", 0.0247, 0.1917, 0.7783], ["N", 0.5833, 0.1481, 0.4935], ["Si", 0.401, 0.6059, 0.3893], ["O", 0.4092, 0.7905, 0.7091], ["O", 0.3029, 0.5685, 0.5333], ["O", 0.6663, 0.2337, 0.324], ["O", 0.6392, 0.9548, 0.4277], ["N", 0.0176, 0.3742, 0.5565], ["N", 0.0812, 0.1483, 0.8664], ["N", 0.4897, 0.6013, 0.7814], ["O", 0.4626, 0.8608, 0.3167], ["N", 0.9424, 0.0877, 0.5834], ["Hf", 0.3528, 0.4254, 0.6458], ["O", 0.5631, 0.7121, 0.494], ["Si", 0.7926, 0.9912, 0.7285], ["Hf", 0.1444, 0.3728, 0.3111], ["N", 0.2539, 0.5496, 0.6483], ["N", 0.2443, 0.3599, 0.8083], ["O", 0.4522, 0.8008, 0.6107], ["O", 0.8647, 0.9379, 0.4989], ["O", 0.395, 0.2251, 0.2844], ["O", 0.3051, 0.4125, 0.721], ["O", 0.8677, 0.5393, 0.4904], ["Hf", 0.345, 0.15, 0.6081], ["Hf", 0.681, 0.4252, 0.6457], ["O", 0.5048, 0.3817, 0.4933], ["N", 0.2225, 0.9955, 0.4602], ["O", 0.3676, 0.8535, 0.4985], ["O", 0.1128, 0.0018, 0.3618], ["O", 0.5213, 0.0135, 0.8297], ["Hf", 0.9878, 0.0688, 0.3414], ["Si", 0.1528, 0.3204, 0.8632], ["N", 0.1375, 0.9997, 0.5989], ["Si", 0.6734, 0.0697, 0.4716], ["O", 0.3166, 0.5067, 0.3417], ["Si", 0.8109, 0.2369, 0.6959], ["O", 0.5012, 0.3532, 0.6157], ["Si", 0.3225, 0.7976, 0.3496], ["O", 0.7254, 0.8307, 0.5891], ["O", 0.1471, 0.7084, 0.7058], ["N", 0.5739, 0.7047, 0.3816], ["Hf", 0.6377, 0.6463, 0.724], ["O", 0.1875, 0.6919, 0.3187], ["O", 0.0129, 0.813, 0.7876], ["N", 0.8455, 0.5219, 0.7572], ["N", 0.8195, 0.0174, 0.7942], ["O", 0.6029, 0.3174, 0.4175], ["O", 0.5785, 0.4368, 0.7138], ["N", 0.2897, 0.4447, 0.2428], ["Hf", 0.7146, 0.0961, 0.8372], ["N", 0.9573, 0.3283, 0.7314], ["O", 0.9456, 0.5996, 0.8452], ["O", 0.6998, 0.2912, 0.6963], ["Hf", 0.6559, 0.3549, 0.7719], ["Si", 0.8911, 0.6599, 0.7976], ["O", 0.989, 0.4103, 0.3125], ["O", 0.0856, 0.1895, 0.2832], ["Hf", 0.7229, 0.6685, 0.3388], ["Hf", 0.0933, 0.5204, 0.6906], ["O", 0.1101, 0.4789, 0.4646], ["Hf", 0.7151, 0.8196, 0.4412], ["O", 0.7211, 0.6229, 0.6438], ["Hf", 0.0061, 0.5976, 0.3542], ["Hf", 0.6416, 0.8823, 0.3327], ["Si", 0.6763, 0.6705, 0.5911], ["N", 0.1866, 0.2885, 0.605], ["N", 0.0429, 0.2471, 0.3781], ["O", 0.4981, 0.6342, 0.672], ["O", 0.3043, 0.9224, 0.3716], ["Si", 0.2371, 0.0104, 0.3939], ["Si", 0.3927, 0.0196, 0.807], ["N", 0.2861, 0.2031, 0.6761], ["Si", 0.8043, 0.9661, 0.5529], ["Si", 0.3991, 0.6985, 0.6595], ["O", 0.0988, 0.2144, 0.5049], ["Si", 0.8545, 0.6711, 0.4963], ["O", 0.4676, 0.0758, 0.6095], ["O", 0.3652, 0.5018, 0.437], ["O", 0.3653, 0.1692, 0.3917], ["Hf", 0.5294, 0.2865, 0.3403], ["N", 0.2193, 0.5834, 0.768], ["N", 0.5448, 0.4093, 0.8255], ["Si", 0.0582, 0.2466, 0.5646], ["O", 0.3432, 0.712, 0.3971], ["N", 0.1404, 0.1025, 0.7697], ["Hf", 0.4312, 0.1918, 0.4691], ["O", 0.6916, 0.7781, 0.287], ["O", 0.8332, 0.2281, 0.6316], ["O", 0.8946, 0.6677, 0.3289], ["Hf", 0.1022, 0.978, 0.8326], ["O", 0.7849, 0.6884, 0.4439], ["O", 0.3109, 0.1671, 0.5324], ["Hf", 0.4607, 0.7844, 0.5371], ["O", 0.0152, 0.3244, 0.8425], ["Si", 0.586, 0.5766, 0.8273], ["Hf", 0.9434, 0.4446, 0.8065], ["O", 0.9413, 0.4911, 0.6392], ["O", 0.7301, 0.8423, 0.7083], ["O", 0.6062, 0.6664, 0.8793], ["O", 0.8259, 0.8915, 0.3745], ["Hf", 0.4441, 0.5088, 0.5046], ["O", 0.871, 0.4254, 0.3956], ["O", 0.9471, 0.0843, 0.7049], ["O", 0.6001, 0.4782, 0.3277], ["Hf", 0.8326, 0.2568, 0.3527], ["Hf", 0.1019, 0.0181, 0.5241], ["O", 0.7181, 0.0766, 0.7115], ["N", 0.818, 0.2106, 0.4487], ["N", 0.6756, 0.9972, 0.5327], ["N", 0.9371, 0.8743, 0.8855], ["O", 0.0045, 0.8035, 0.509], ["Hf", 0.0233, 0.2875, 0.4511], ["Hf", 0.7653, 0.85, 0.8575], ["N", 0.741, 0.3469, 0.575], ["O", 0.4462, 0.1587, 0.7708], ["Hf", 0.6319, 0.1405, 0.5725], ["O", 0.2253, 0.4217, 0.9114], ["Hf", 0.7555, 0.3588, 0.4621], ["Hf", 0.3248, 0.2491, 0.7543], ["O", 0.802, 0.0749, 0.3245], ["Si", 0.3171, 0.5081, 0.7732], ["H", 0.3536, 0.409, 0.2518], ["H", 0.3484, 0.5469, 0.2403], ["H", 0.3009, 0.1603, 0.2795], ["H", 0.2544, 0.4086, 0.2068], ["H", 0.3188, 0.4897, 0.9067], ["H", 0.5207, 0.3564, 0.8591], ["H", 0.9316, 0.7897, 0.9012], ["H", 0.0067, 0.1065, 0.8935]]}, "structure_after_r2scan": {"lattice_angstrom": [[11.424, 0.0, 0.0], [-5.712, 9.894, 0.0], [0.0, 0.0, 25.91]], "sites_fractional": [["W", 0.1066, 0.6379, 0.0674], ["Se", 0.7735, 0.3031, 0.0025], ["Se", 0.7733, 0.3035, 0.1317], ["W", 0.2741, 0.9706, 0.0675], ["Se", 0.9404, 0.6371, 0.0024], ["Se", 0.9397, 0.6374, 0.1316], ["W", 0.1063, 0.1356, 0.0675], ["Se", 0.7734, 0.8037, 0.0023], ["Se", 0.7738, 0.8039, 0.1314], ["W", 0.2732, 0.4698, 0.0675], ["Se", 0.9411, 0.1371, 0.0024], ["Se", 0.9396, 0.136, 0.1318], ["W", 0.4405, 0.8038, 0.0672], ["Se", 0.106, 0.4706, 0.0036], ["Se", 0.1051, 0.4701, 0.1313], ["W", 0.4416, 0.3031, 0.0678], ["Se", 0.1081, 0.9707, 0.0027], ["Se", 0.1066, 0.9694, 0.1319], ["W", 0.6074, 0.6368, 0.0669], ["Se", 0.2742, 0.3021, 0.004], ["Se", 0.2737, 0.3021, 0.1317], ["W", 0.7736, 0.9703, 0.0668], ["Se", 0.4397, 0.6364, 0.0029], ["Se", 0.4414, 0.6375, 0.1314], ["W", 0.6069, 0.1365, 0.0673], ["Se", 0.2737, 0.804, 0.0028], ["Se", 0.2741, 0.8038, 0.1319], ["W", 0.7738, 0.4703, 0.067], ["Se", 0.4406, 0.1369, 0.0028], ["Se", 0.441, 0.1365, 0.1322], ["W", 0.9404, 0.804, 0.0669], ["Se", 0.6065, 0.4697, 0.0025], ["Se", 0.6081, 0.4711, 0.1318], ["W", 0.9393, 0.3025, 0.0672], ["Se", 0.6064, 0.97, 0.0025], ["Se", 0.6074, 0.9701, 0.1317], ["O", 0.0933, 0.6951, 0.4256], ["N", 0.7436, 0.6989, 0.7951], ["O", 0.526, 0.5641, 0.584], ["Si", 0.1592, 0.5193, 0.5309], ["Si", 0.8822, 0.359, 0.5924], ["O", 0.2847, 0.0432, 0.8415], ["Si", 0.2683, 0.7716, 0.737], ["Hf", 0.1213, 0.1244, 0.6579], ["O", 0.7842, 0.643, 0.5575], ["N", 0.7674, 0.3083, 0.8178], ["Hf", 0.1946, 0.791, 0.485], ["O", 0.1553, 0.6542, 0.5422], ["O", 0.7349, 0.0155, 0.8831], ["O", 0.2992, 0.9047, 0.7687], ["Hf", 0.0419, 0.2233, 0.7728], ["N", 0.5706, 0.1161, 0.4892], ["Si", 0.4216, 0.5818, 0.3942], ["O", 0.406, 0.8203, 0.7027], ["O", 0.3175, 0.5492, 0.5389], ["O", 0.6834, 0.2298, 0.3237], ["O", 0.6513, 0.9373, 0.4252], ["N", 0.025, 0.3741, 0.5617], ["N", 0.0883, 0.1758, 0.8544], ["N", 0.4884, 0.6291, 0.7809], ["O", 0.4751, 0.852, 0.3275], ["N", 0.9404, 0.0823, 0.5893], ["Hf", 0.3498, 0.4564, 0.6415], ["O", 0.5778, 0.6826, 0.4956], ["Si", 0.8102, 0.0114, 0.7287], ["Hf", 0.1555, 0.364, 0.3192], ["N", 0.2534, 0.5783, 0.6444], ["N", 0.2508, 0.3878, 0.8034], ["O", 0.4664, 0.823, 0.6044], ["O", 0.887, 0.9366, 0.5028], ["O", 0.4072, 0.1923, 0.2854], ["O", 0.3072, 0.4436, 0.7169], ["O", 0.8948, 0.5384, 0.5], ["Hf", 0.3853, 0.1975, 0.6043], ["Hf", 0.7179, 0.464, 0.6645], ["O", 0.5802, 0.3949, 0.4963], ["N", 0.2437, 0.0004, 0.469], ["O", 0.3869, 0.8311, 0.4939], ["O", 0.1207, 0.9864, 0.3713], ["O", 0.5191, 0.0301, 0.8226], ["Hf", 0.0009, 0.0617, 0.3488], ["Si", 0.1639, 0.3485, 0.8596], ["N", 0.1754, 0.0386, 0.5996], ["Si", 0.6764, 0.0545, 0.4674], ["O", 0.3367, 0.4838, 0.3463], ["Si", 0.8103, 0.2502, 0.6996], ["O", 0.566, 0.3727, 0.6181], ["Si", 0.3363, 0.7795, 0.361], ["O", 0.7218, 0.8241, 0.587], ["O", 0.1403, 0.7291, 0.6981], ["N", 0.5934, 0.6844, 0.3853], ["Hf", 0.6347, 0.6723, 0.7229], ["O", 0.2014, 0.6771, 0.3294], ["O", 0.007, 0.8346, 0.7746], ["N", 0.84, 0.5404, 0.7469], ["N", 0.8486, 0.032, 0.7929], ["O", 0.6119, 0.3036, 0.416], ["O", 0.5775, 0.4574, 0.7197], ["N", 0.2686, 0.4656, 0.2438], ["Hf", 0.7148, 0.1084, 0.824], ["N", 0.9638, 0.354, 0.7296], ["O", 0.9479, 0.6247, 0.8341], ["O", 0.6962, 0.2974, 0.7043], ["Hf", 0.6551, 0.3705, 0.7784], ["Si", 0.8881, 0.6809, 0.7873], ["O", 0.0017, 0.4042, 0.3214], ["O", 0.104, 0.1838, 0.2918], ["Hf", 0.7283, 0.6554, 0.3348], ["Hf", 0.0868, 0.5418, 0.6836], ["O", 0.1286, 0.474, 0.47], ["Hf", 0.7334, 0.8019, 0.4453], ["O", 0.7308, 0.6496, 0.653], ["Hf", 0.0152, 0.5899, 0.3624], ["Hf", 0.6572, 0.8782, 0.3403], ["Si", 0.6887, 0.6707, 0.5949], ["N", 0.1826, 0.2979, 0.6116], ["N", 0.0558, 0.2387, 0.3865], ["O", 0.4974, 0.6617, 0.6696], ["O", 0.3134, 0.9009, 0.3864], ["Si", 0.2493, 0.9985, 0.4012], ["Si", 0.3927, 0.0414, 0.8013], ["N", 0.3289, 0.2533, 0.6722], ["Si", 0.8147, 0.9638, 0.5537], ["Si", 0.4019, 0.7279, 0.6547], ["O", 0.0981, 0.2075, 0.511], ["Si", 0.8835, 0.6704, 0.5079], ["O", 0.4677, 0.0856, 0.6045], ["O", 0.3913, 0.4729, 0.4414], ["O", 0.3755, 0.1545, 0.3926], ["Hf", 0.5419, 0.2745, 0.3399], ["N", 0.2158, 0.6098, 0.7618], ["N", 0.5426, 0.4326, 0.8269], ["Si", 0.0543, 0.2394, 0.5706], ["O", 0.3602, 0.6847, 0.4038], ["N", 0.1564, 0.1351, 0.7536], ["Hf", 0.4508, 0.1934, 0.4675], ["O", 0.7013, 0.7774, 0.2892], ["O", 0.8185, 0.2288, 0.636], ["O", 0.9044, 0.6577, 0.3347], ["Hf", 0.1017, 0.0, 0.8192], ["O", 0.8162, 0.6895, 0.456], ["O", 0.3431, 0.2299, 0.5281], ["Hf", 0.4761, 0.7626, 0.5342], ["O", 0.0366, 0.3714, 0.8429], ["Si", 0.5854, 0.6017, 0.8262], ["Hf", 0.9556, 0.4682, 0.8021], ["O", 0.9131, 0.4836, 0.6336], ["O", 0.7328, 0.8662, 0.7049], ["O", 0.6117, 0.6913, 0.8782], ["O", 0.8376, 0.8776, 0.3783], ["Hf", 0.4625, 0.4709, 0.5091], ["O", 0.8858, 0.4236, 0.4042], ["O", 0.9538, 0.1136, 0.7006], ["O", 0.6092, 0.4646, 0.3233], ["Hf", 0.84, 0.2522, 0.3598], ["Hf", 0.1156, 0.024, 0.5264], ["O", 0.726, 0.0972, 0.726], ["N", 0.8176, 0.2013, 0.4481], ["N", 0.6824, 0.9802, 0.5274], ["N", 0.9523, 0.9016, 0.8776], ["O", 0.0312, 0.8072, 0.5199], ["Hf", 0.0242, 0.2818, 0.4572], ["Hf", 0.7738, 0.8727, 0.8563], ["N", 0.7525, 0.3067, 0.5527], ["O", 0.4563, 0.1885, 0.7696], ["Hf", 0.6235, 0.1117, 0.5671], ["O", 0.2409, 0.4328, 0.9106], ["Hf", 0.7582, 0.3594, 0.4714], ["Hf", 0.3497, 0.2939, 0.7503], ["O", 0.8182, 0.0706, 0.3326], ["Si", 0.3175, 0.5373, 0.7695], ["H", 0.3464, 0.4462, 0.2412], ["H", 0.3127, 0.5681, 0.2464], ["H", 0.3121, 0.1464, 0.2782], ["H", 0.2191, 0.4375, 0.2094], ["H", 0.3379, 0.4903, 0.9111], ["H", 0.5039, 0.3817, 0.8607], ["H", 0.9564, 0.8209, 0.8927], ["H", 0.0127, 0.129, 0.8808]]}, "definitions": "The barrier for holes is the channel's valence edge less the insulator's, and that for electrons is the insulator's conduction edge less the channel's. By our own rule, the glass's valence edge passes over one filled level for every 20 anions, which in oxides usually puts it 0.2 to 0.7 eV under the highest, and with nitrogen can put it further. Its conduction edge passes over up to as many empty levels that are spread over fewer than ten atoms.", "run_times": ["r²SCAN and HSE06 on the channel in our DFT code, 2 runs (3 to 12 atoms): 24 to 45 s each on 16 vCPUs (AMD EPYC, Intel Xeon).", "melt, quench and vibrations of the glass with PET-MAD, 6 runs (110 atoms): 1,594 to 2,235 s each on 4 vCPUs (AMD EPYC).", "r²SCAN relaxation of the glass in our DFT code, 6 runs (110 atoms): 132 to 493 s each on 16 vCPUs (AMD EPYC, Intel Xeon).", "levels of the glass in our DFT code, once with HSE06 and twice with dielectric-dependent PBE0, 6 runs (110 atoms): 408 to 631 s each on 16 vCPUs (AMD EPYC, Intel Xeon).", "melt and quench of the film with PET-MAD, 16 runs (143 atoms): 850 to 3,036 s each on 4 vCPUs (AMD EPYC, Intel Xeon).", "relaxation of the sheet on the film with PET-MAD and D3, 16 runs (179 atoms): 401 to 699 s each on 4 vCPUs (AMD EPYC).", "r²SCAN+rVV10 relaxation of the stack in our DFT code, 16 runs (179 atoms): 106 to 358 s each on 16 vCPUs (AMD EPYC, Intel Xeon)."]}